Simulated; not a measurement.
{"formula": "CaNbF6", "space_group": "C2/m", "property": "orbital make-up of the electronic states", "method": {"name": "r²SCAN, with Löwdin's projections of the states", "program": "our DFT code", "known_error": "In our tests on 61 crystals, our DFT code and VASP agreed within 0.05 eV on a centre and 1 point on a share nine times in ten, but another choice of orbitals often changes a share by 10 to 60% of itself, and typically moves a centre by 0.1 eV, or by 0.3 for an early metal's d and 0.7 for a metal's p."}, "notes": ["Our DFT code projects the states on free atoms' orbitals, made orthogonal by Löwdin's method, and our own script averages over energy, so counts and shares are approximate.", "A shell's centre is the mean energy of the middle 80% of its filled states, over all its element's atoms, and its marks are the means around their 10% and 90% points. Its count includes its share of the bonds, so a formally empty shell has one too.", "What a shell has below the lowest energy that is counted, as in the 2s bands of N, O and F, is left out, so its count can be short.", "Energies are from the valence-band top, and states are counted down to −12 eV. A shell may have gaps between its marks, so its centre is a mean and needn't be a level. Weight in a distant band can pull a mark far out, and the centre too.", "The shares of the highest filled and the lowest empty state are means over any states that are degenerate with them. Those within 0.3 eV can differ, since a flatter band nearby can outweigh that state.", "The rest of the states lies in shells that aren't named, such as most elements' outer s, or in no orbital, as between the atoms. Most metals' empty p shells aren't projected on, so their neighbours' counts and shares take in part of that weight.", "The empty d shell of Ca is projected on for the shares, and not for the counts.", "The d shell of Ca is wide enough to take in part of the neighbours' states, so its weight in the filled states can be too high.", "The remaining notes are on the crystal's structure and ground state.", "r²SCAN can choose the wrong magnetic order, or give one to a crystal that really has none."], "caution": "The crystal's structure or ground state is in some doubt; see the notes after the results.", "structure": {"cell": {"a": 10.017, "b": 6.092, "c": 5.872, "beta": 122.55}, "sites": [["Ca", "2a", 0, 0, 0], ["Nb", "2d", 0, 0.5, 0.5], ["F", "4i", 0.2665, 0, 0.2531], ["F", "8j", 0.0006, 0.2624, 0.7312]], "relaxed_in": "r²SCAN", "starting_structure": "a calculated one, made by putting other elements into a structure from the Materials Project or the Crystallography Open Database and relaxing it with the learned potential PET-OMat"}, "values": {"filled_shells": {"Nb 4d": {"electrons_per_atom": 2.5, "centre_eV": -5.79, "lower_mark_eV": -8.5, "upper_mark_eV": 0.0}, "F 2p": {"electrons_per_atom": 5.6, "centre_eV": -6.64, "lower_mark_eV": -8.1, "upper_mark_eV": -5.7}}, "shares_within_0.3_eV_of_the_valence_band_top_percent": {"Nb 4d": 74, "F 2p": 19, "Ca 3d": 1, "the rest": 5}, "shares_within_0.3_eV_of_the_conduction_band_bottom_percent": {"Nb 4d": 76, "F 2p": 17, "Ca 3d": 2, "the rest": 5}, "shares_of_the_highest_filled_state_percent": {"Nb 4d": 75, "F 2p": 20, "Ca 3d": 1, "the rest": 4}, "shares_of_the_lowest_empty_state_percent": {"Nb 4d": 75, "F 2p": 14, "Ca 3d": 6, "the rest": 4}, "other_spins_edge_below_the_valence_band_top_eV": 5.49, "other_spins_edge_above_the_conduction_band_bottom_eV": 0.45, "top_and_bottom_have_opposite_spins": false}, "ground_state": {"method": "r²SCAN", "program": "our DFT code", "energy_above_hull_meV_per_atom": 28, "magnetic_order": "ferromagnetic", "kind_of_order_is_decided_in_this_method": false}, "notes_on_the_results": {"notes": ["The remaining notes are on the crystal's structure and ground state.", "The crystal's structure is within 0.1 Å of space group R-3m.", "The crystal's relaxation began in space group Fm-3m with 8 atoms in the primitive cell, and didn't keep that symmetry.", "The magnetic order is undecided, since the lowest states are too close to rank with confidence.", "The gap depends on the order: in r²SCAN and on the same k-points, another state, with opposed spins and no net moment, has a gap that is 0.07 eV wider.", "Without a U, the gap in r²SCAN of a compound with moments on an open d shell can be several times too narrow."]}, "run_times": {"this_property": ["Our DFT code, r²SCAN single point with density of states, 2 runs (32 atoms, 75 k-points, 600-point k-mesh for the density of states, spin-polarised): 9.8 to 10 min each on 16 vCPUs (AMD EPYC).", "Of these, the runs added for the analysis of the shells (methods run: r²SCAN) used 2.7 vCPU-hours.", "Of these, the runs added for the analysis of the band edges (methods run: r²SCAN) used 2.6 vCPU-hours.", "A calculation may also rest on runs that weren't added for it."]}}